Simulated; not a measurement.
{"formula": "CeVO4Cl", "space_group": "C2/m", "property": "phonon spectrum", "method": {"name": "harmonic phonons by finite displacements in r²SCAN", "program": "The DFT code for the forces and phonopy 4.13 for the interpolation, with our own scripts for the force constants and sums", "known_error": "In our tests of r²SCAN on insulators without moments, the highest optical frequency at Γ, without any longitudinal shift, was typically 1.3% from the measured one (91 crystals) and the entropy at 298 K 1.2% (62), with nine in ten within about 6 and 4%, but one soft polar mode was 30% too low."}, "notes": ["The force constants are from frozen waves at 6 distinct wavevectors, on a superlattice that is at least 12 Å across.", "The LO–TO splitting is from Born charges and ε∞ found by perturbation theory with r²SCAN.", "The optical frequencies at Γ are without the shift of the longitudinal modes.", "The sums over the modes are given whether or not the crystal survives to each temperature, and leave out anharmonicity and thermal expansion.", "An instability between the calculated wavevectors could be missed, as could a weak one to a uniform strain.", "The Debye temperature is that of a Debye spectrum with the same mean frequency, and can lie far from the usual one, which rests on the sound waves.", "Wavevectors q are in the reciprocal axes of the conventional cell.", "The remaining notes are on the crystal's structure and ground state.", "The gap in r²SCAN is typically 20 to 30% too narrow, by our tests."], "caution": "Some of these results are doubtful; see the notes after them.", "values": {"has_imaginary_modes": false, "highest_frequency_cm-1": 977, "optical_frequencies_at_gamma_cm-1": [75, 88, 91, 106, 110, 123, 128, 131, 146, 157, 159, 182, 183, 186, 196, 220, 229, 234, 235, 238, 244, 271, 292, 294, 304, 316, 344, 354, 356, 409, 437, 668, 712, 722, 729, 746, 828, 894, 906], "highest_longitudinal_frequency_at_gamma_cm-1": 977, "frequencies_at_zone_boundary_cm-1": {"q = (0, 0, 1/2)": [35, 57, 75, 83, 96, 97, 106, 123, 123, 133, 144, 155, 163, 168, 176, 186, 186, 211, 212, 222, 233, 246, 249, 250, 274, 287, 316, 319, 327, 328, 352, 364, 411, 433, 669, 721, 725, 730, 735, 890, 912, 968], "q = (1, 0, 0)": [41, 56, 65, 76, 85, 88, 101, 106, 130, 131, 158, 164, 166, 173, 181, 190, 192, 200, 202, 231, 231, 238, 241, 244, 279, 281, 305, 311, 315, 341, 352, 354, 397, 469, 669, 724, 739, 747, 818, 877, 899, 903], "q = (1/2, 1/2, 0)": [58, 64, 79, 86, 87, 104, 107, 112, 128, 137, 152, 153, 166, 170, 180, 186, 188, 190, 211, 221, 235, 251, 253, 258, 290, 292, 304, 314, 316, 318, 355, 359, 407, 431, 699, 724, 732, 745, 778, 875, 901, 926], "q = (1, 0, 1/2)": [70, 71, 83, 88, 105, 107, 114, 121, 136, 142, 142, 153, 162, 172, 177, 186, 189, 193, 210, 223, 228, 235, 242, 248, 282, 303, 314, 315, 315, 318, 363, 367, 404, 446, 672, 699, 722, 732, 853, 858, 899, 926], "q = (1/2, 1/2, 1/2)": [74, 85, 86, 92, 100, 102, 114, 123, 133, 137, 140, 155, 168, 176, 178, 188, 199, 200, 209, 212, 217, 233, 258, 258, 285, 300, 315, 316, 325, 327, 357, 369, 398, 413, 688, 688, 725, 732, 833, 866, 899, 932]}, "dispersion_cm-1": {"(ζ, 0, 0)": {"ζ = 0": [0, 0, 0, 75, 88, 91, 106, 110, 123, 128, 131, 147, 159, 182, 183, 185, 196, 220, 229, 234, 235, 238, 242, 264, 271, 292, 304, 305, 316, 344, 356, 356, 409, 439, 668, 722, 729, 746, 753, 875, 906, 955], "ζ = 1/2*": [16, 45, 73, 78, 90, 91, 101, 107, 121, 135, 140, 155, 157, 163, 176, 190, 194, 203, 217, 229, 230, 241, 249, 265, 274, 288, 300, 314, 320, 342, 352, 354, 402, 454, 669, 723, 731, 746, 784, 879, 900, 933], "ζ = 1": [41, 56, 65, 76, 85, 88, 101, 106, 130, 131, 158, 164, 166, 173, 181, 190, 192, 200, 202, 231, 231, 238, 241, 244, 279, 281, 305, 311, 315, 341, 352, 354, 397, 469, 669, 724, 739, 747, 818, 877, 899, 903]}, "(0, ζ, 0)": {"ζ = 0": [0, 0, 0, 75, 90, 91, 106, 110, 123, 129, 131, 146, 157, 182, 183, 183, 185, 196, 220, 229, 234, 238, 244, 270, 289, 292, 294, 304, 322, 344, 354, 356, 409, 437, 712, 722, 729, 746, 828, 838, 894, 906], "ζ = 1/2*": [49, 55, 76, 85, 89, 96, 111, 116, 130, 141, 150, 150, 164, 173, 182, 191, 198, 199, 209, 212, 227, 240, 255, 256, 285, 291, 298, 312, 320, 327, 355, 358, 408, 433, 695, 729, 733, 746, 830, 854, 896, 903], "ζ = 1": [41, 56, 65, 76, 85, 88, 101, 106, 130, 131, 158, 164, 166, 173, 181, 190, 192, 200, 202, 231, 231, 238, 241, 244, 279, 281, 305, 311, 315, 341, 352, 354, 397, 469, 669, 724, 739, 747, 818, 877, 899, 903]}, "(0, 0, ζ)": {"ζ = 0": [0, 0, 0, 75, 88, 91, 106, 110, 123, 128, 131, 149, 158, 159, 182, 183, 196, 211, 229, 234, 235, 238, 239, 271, 288, 292, 304, 305, 316, 344, 356, 357, 409, 444, 668, 722, 724, 729, 746, 894, 906, 968], "ζ = 1/4*": [23, 36, 72, 75, 86, 105, 107, 110, 115, 126, 140, 157, 164, 166, 178, 182, 188, 209, 220, 231, 234, 236, 242, 271, 279, 293, 298, 317, 333, 339, 339, 365, 410, 438, 669, 721, 725, 729, 741, 892, 909, 968], "ζ = 1/2": [35, 57, 75, 83, 96, 97, 106, 123, 123, 133, 144, 155, 163, 168, 176, 186, 186, 211, 212, 222, 233, 246, 249, 250, 274, 287, 316, 319, 327, 328, 352, 364, 411, 433, 669, 721, 725, 730, 735, 890, 912, 968]}}, "density_of_states": {"bin_width_cm-1": 50, "percent_of_modes": [1, 12, 13, 15, 13, 8, 11, 4, 4, 0, 0, 0, 0, 3, 7, 1, 2, 4, 3, 0]}, "mean_frequency_cm-1": 322, "mean_frequency_by_element_cm-1": {"Ce": 140, "V": 415, "O": 385, "Cl": 159}, "debye_temperature_of_the_mean_frequency_K": 618, "widest_gap_cm-1": 199, "branch_groups": [{"branches": 32, "range_cm-1": [0, 372], "kinetic_energy_percent": {"O": 52, "Cl": 19, "Ce": 19, "V": 11}}, {"branches": 2, "range_cm-1": [396, 469], "kinetic_energy_percent": {"O": 78, "V": 19}}, {"branches": 8, "range_cm-1": [668, 977], "kinetic_energy_percent": {"O": 73, "V": 27}}], "zero_point_energy_meV_per_atom": 59.9, "vibrational_free_energy_meV_per_atom": {"50 K": 60, "100 K": 57, "200 K": 45, "298 K": 24, "600 K": -78, "1000 K": -268}, "vibrational_entropy_J_per_K_mol_atoms": {"50 K": 2.1, "100 K": 7.1, "200 K": 16.7, "298 K": 24.1, "600 K": 39.3, "1000 K": 51.5}, "isochoric_heat_capacity_J_per_K_mol_atoms": {"50 K": 4.4, "100 K": 10.6, "200 K": 16.9, "298 K": 19.9, "600 K": 23.2, "1000 K": 24.3}, "isochoric_specific_heat_at_298_K_J_per_g_K": 0.479, "mean_on_site_force_constant_N_per_m": {"Ce": 214, "V": 737, "O": 203, "Cl": 63}, "rms_displacement_along_one_axis_at_298_K_Å": null, "rms_displacement_along_one_axis_at_0_K_Å": null, "rms_displacement_by_axis_at_298_K_Å": null}, "structure": {"cell": {"a": 10.136, "b": 7.108, "c": 6.718, "beta": 106.1}, "sites": [["Ce", "4i", 0.2341, 0, 0.1277], ["V", "4i", 0.3628, 0, 0.7291], ["O", "4i", 0.2851, 0, 0.4725], ["O", "4i", 0.4654, 0, 0.2243], ["O", "8j", 0.1917, 0.3145, 0.1453], ["Cl", "4i", 0.0165, 0, 0.7661]], "relaxed_in": "r²SCAN", "starting_structure": "a calculated one from the Alexandria database"}, "ground_state": {"method": "r²SCAN", "program": "dft", "energy_above_hull_meV_per_atom": 0, "magnetic_order": "none"}, "notes_on_the_results": {"notes": ["No mode is imaginary at the wavevectors that were calculated. Between them the interpolation dips to 8i cm⁻¹ in a few modes, which is probably its own error. Calculated directly at q = (1/4, 0, −1/8), where it gave 7i, the lowest mode is 13 cm⁻¹.", "The zone's boundary is listed only where a wave doubles the cell. The softest mode there has 45% of its kinetic energy on Ce, 21% on Cl, 19% on O and 15% on V, and moves the atoms mostly along b. Cl moves furthest.", "The displacements are unsettled and may be far off, and the sums at 50 to 200 K are less sure than the rest, since they rest on the longest waves, which the interpolation makes too soft.", "The dispersion's lines are in the reciprocal axes of the conventional cell, and run from Γ up to the wave that doubles the primitive cell. A point with * is interpolated, which is least sure for the lowest branches, and can make a real mode imaginary. At ζ = 0 the longitudinal modes have their shift for that direction. Here the interpolation may well make the lowest modes too soft."]}, "run_times": {"this_property": ["r²SCAN single point (14 atoms, 144 k-points): 62 s on 4 vCPUs (Intel Xeon).", "r²SCAN single point, 121 runs: from 8 s (14 atoms, 144 k-points) to 6.6 min (112 atoms, 25 k-points) on 16 vCPUs, summing to 2.3 h.", "r²SCAN DFPT permittivity and Born charges with their ground state (14 atoms, 100 k-points, 144-point k-mesh for the field's response in a reduced basis, 800-point k-mesh for the sum of the electric susceptibility): 5.3 min on 16 vCPUs (Intel Xeon).", "phonopy, phonon spectrum and thermal properties from given force constants (14 atoms): 4 s on 4 vCPUs (AMD EPYC).", "phonopy, phonon density of states from given force constants (14 atoms): 2 s on 4 vCPUs (AMD EPYC).", "phonopy, phonon dispersion from given force constants (14 atoms): 2 s on 4 vCPUs (AMD EPYC).", "Together these used 39 vCPU-hours."]}}